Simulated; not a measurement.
{"formula": "Rb4ScU3S8", "space_group": "R-3m", "property": "relaxed structure and formation energy", "method": {"name": "r²SCAN+rVV10", "program": "dft", "known_error": "On compounds of Pa to Cm in our tests, with or without rVV10, it missed over 50 measured formation enthalpies by 0.07 to 0.08 eV per atom and 147 volumes by 2.2% on average. Its competing phases and elements may have used any of our builds. Put on one zero, their energies agreed within 0.13 meV per atom in nine of ten, but about one magnetic run in fifty ended in another state."}, "notes": ["A learned potential took the relaxation's first steps, and DFT finished it. No distortion of lower symmetry was looked for, except any that an order of spins or orbitals brings, so the crystal may be unstable against one.", "The values with spin–orbit coupling rest on a further run, with no atom moved and the spins started along c. All the others leave it out. With Pa to Cm we haven't tested the coupling's effect on the formation energy against measurement, and it can differ much between functionals and between programs.", "The hull is built from a list of measured and predicted phases of these elements, in the same method. Most of those were relaxed by a learned potential and then loosely by DFT, which in a few left the potential's cell as it was.", "In our tests the cohesive energies of 22 transition metals missed by 0.4 eV per atom on average, and a compound carries its elements' errors in proportion.", "In our tests the cohesive energies of Th to Cm missed by up to 1 eV per atom.", "A label such as Rb1 counts that element's sites, in the structure's order.", "The formation energy is relative to bcc Rb, hcp Sc (ferromagnetic in r²SCAN+rVV10, unlike the real metal; the moments lower that metal by about 40 meV per Sc atom), α-U and orthorhombic S₈.", "Our list of phases has no other structure of this formula, so none was compared.", "A partly filled 5f shell has several states in r²SCAN, and a calculation can end in one that is up to 0.1 eV per atom above the lowest, with another gap and another ranking of the magnetic orders.", "The moments on uranium are the spins alone, without the orbital moment, which opposes the spin and is usually as large or larger. The real moments on uranium, and their order, may be quite different, or they may vanish.", "Uranium has no stable isotope, so this crystal is radioactive.", "r²SCAN+rVV10 can give a metal moments that are too large, or that the real one lacks, and can choose the wrong order."], "caution": "Some of these results are doubtful; see the notes after them.", "values": {"formation_energy_eV_per_atom": -1.809, "energy_above_hull_meV_per_atom": 11, "cohesive_energy_eV_per_atom": 4.94, "band_gap_eV": 0.0, "states_at_fermi_level_per_eV_per_atom": 0.18, "unenhanced_sommerfeld_coefficient_mJ_per_K2_per_mol_of_atoms": 0.42, "density_g_per_cm3": 5.2, "volume_Å3_per_atom": 27.08, "magnetic_order": "antiferromagnetic", "kind_of_order_is_decided_in_this_method": false, "net_moment_μB_per_formula_unit": 0.0, "formation_energy_with_spin_orbit_eV_per_atom": -1.797, "band_gap_with_spin_orbit_eV": 0.0, "states_at_fermi_level_with_spin_orbit_per_eV_per_atom": 0.18, "dimensions_of_bonding": 3, "is_polar": false, "nearest_neighbours_Å": {"Sc–S": 2.68, "U–S": 2.8, "Rb–S": 3.27}, "neighbours": {"Rb1": "6 S at 3.38 Å [RbS₆ octahedron, angles 77 to 103°]", "Rb2": "6 S (2 at 3.27 and 4 at 3.28 Å)", "Sc": "6 S at 2.68 Å [ScS₆ octahedron]", "U": "6 S at 2.80 Å [US₆ octahedron, angles 82 to 98°]", "S1": "3 U at 2.80 Å and 3 Rb at 3.27 Å", "S2": "1 Sc at 2.68 Å, 2 U at 2.80 Å and 3 Rb (2 at 3.28 and 1 at 3.38 Å)"}, "lowest_mixture_of_other_formulas": [{"formula": "RbUS2", "space_group": "R-3m", "share_of_atoms": 0.75, "formation_energy_eV_per_atom": -1.752, "structure_is_from": "Alexandria"}, {"formula": "RbScS2", "space_group": "R-3m", "share_of_atoms": 0.25, "formation_energy_eV_per_atom": -2.024}], "energy_above_that_mixture_meV_per_atom": 11}, "structure": {"cell": {"a": 8.1, "c": 22.871}, "sites": [["Rb", "3a", 0, 0, 0], ["Rb", "9e", 0.5, 0, 0], ["Sc", "3b", 0, 0, 0.5], ["U", "9d", 0.5, 0, 0.5], ["S", "6c", 0, 0, 0.2336], ["S", "18h", 0.1596, 0.8404, 0.5642]], "relaxed_in": "r²SCAN+rVV10", "before_relaxation": {"source": "a calculated one from the Alexandria database", "space_group": "R-3m", "cell": {"a": 8.042, "c": 23.197}, "sites": [["Rb", "3a", 0, 0, 0], ["Rb", "9e", 0.5, 0, 0], ["Sc", "3b", 0, 0, 0.5], ["U", "9d", 0.5, 0, 0.5], ["S", "6c", 0, 0, 0.232], ["S", "18h", 0.1617, 0.8383, 0.5633]]}}, "notes_on_the_results": {"notes": ["The states at the Fermi level are averaged over about 0.1 eV. Its bands overlap so little that this average may be what gives it most of them, so they and the Sommerfeld coefficient are only rough.", "Through its 6 S, Sc shares edges with 6 U. Through its 6 S, U shares edges with 2 Sc and 4 U. That count leaves out Rb.", "The magnetic order is undecided, since the lowest states are too close to rank with confidence.", "It has no gap, as the valence and conduction bands overlap, by at least 0.10 eV. r²SCAN puts the filled 5f levels of uranium too high and the empty ones too low, which can close a gap.", "With spin–orbit coupling it has no gap, as the valence and conduction bands touch. Without it there is none, as they overlap by at least 0.10 eV.", "Its bands, in r²SCAN+rVV10, touch or overlap only slightly, and that functional can close a real gap."]}, "run_times": {"relaxation_and_ground_state": ["The learned potential PET-OMat, first guess at the structure, which DFT may not use (16 atoms): 9 s on 4 vCPUs (Intel Xeon).", "r²SCAN+rVV10 single point (16 atoms, 25 k-points, spin-polarised): 8.3 min on 4 vCPUs (Intel Xeon).", "r²SCAN+rVV10 single point, 11 runs (spin-polarised): from 91 s (16 atoms, 98 k-points, light settings) to 17 min (64 atoms, 64 k-points, light settings) on 16 vCPUs, summing to 53 min.", "r²SCAN+rVV10 relaxation, 4 runs (spin-polarised): from 7.4 min (16 atoms, 100 k-points, 6 steps) to 24 min (32 atoms, 256 k-points, 5 steps) on 16 vCPUs (Intel Xeon), summing to 51 min.", "r²SCAN+rVV10 single point (16 atoms, 108 k-points, light settings): 14 s on 4 vCPUs (Intel Xeon).", "r²SCAN+rVV10 single point with band energies, 3 runs (32 atoms, 256 k-points, spin-polarised): from 7.8 min (bands at 15 k-points) to 13 min (bands at 35 k-points) on 16 vCPUs, summing to 33 min.", "r²SCAN+rVV10 single point with density of states (32 atoms, 36 k-points, 288-point k-mesh for the density of states, spin-polarised): 3.3 min on 16 vCPUs (AMD EPYC).", "r²SCAN+rVV10+SOC single point with density of states (32 atoms, 36 k-points, 288-point k-mesh for the density of states): 32 min on 16 vCPUs (Intel Xeon).", "r²SCAN+rVV10+SOC single point with band energies (32 atoms, 36 k-points, bands at 10 k-points): 14 min on 16 vCPUs (AMD EPYC).", "Together these used 50 vCPU-hours."]}}